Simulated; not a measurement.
{"formula": "PtBi5", "space_group": "Cm", "property": "orbital make-up of the electronic states", "method": {"name": "r²SCAN+rVV10, with Löwdin's projections of the states", "program": "our DFT code", "known_error": "In our tests on 61 crystals, our DFT code and VASP agreed within 0.05 eV on a centre and 1 point on a share nine times in ten, but another choice of orbitals often changes a share by 10 to 60% of itself, and typically moves a centre by 0.1 eV, or by 0.3 for an early metal's d and 0.7 for a metal's p."}, "notes": ["Our DFT code projects the states on free atoms' orbitals, made orthogonal by Löwdin's method, and our own script averages over energy, so counts and shares are approximate.", "A shell's centre is the mean energy of the middle 80% of its filled states, over all its element's atoms, and its marks are the means around their 10% and 90% points. Its count includes its share of the bonds, so a formally empty shell has one too.", "Energies are from the Fermi level, and states are counted down to −12 eV, or −17 for Bi 6s and Bi 6p. A shell may have gaps between its marks, so its centre is a mean and needn't be a level. Weight in a distant band can pull a mark far out, and the centre too.", "Densities of states are of both spins, and are converged to about 5%, except beside narrow peaks and in dips. Those at the Fermi level are averaged over about 0.1 eV, so beside a steep edge they take in its tail.", "The rest of the states lies in shells that aren't named, such as most elements' outer s, or in no orbital, as between the atoms. Most metals' empty p shells aren't projected on, so their neighbours' counts and shares take in part of that weight.", "These states are calculated without spin–orbit coupling, which would split Bi 6p and Pt 5d."], "caution": "The crystal's structure or ground state is in some doubt; see the notes after the results.", "values": {"filled_shells": {"Pt 5d": {"electrons_per_atom": 9.0, "centre_eV": -3.58, "lower_mark_eV": -4.8, "upper_mark_eV": -2.0}, "Bi 6s": {"electrons_per_atom": 1.9, "centre_eV": -10.92, "lower_mark_eV": -12.8, "upper_mark_eV": -5.8}, "Bi 6p": {"electrons_per_atom": 3.1, "centre_eV": -2.92, "lower_mark_eV": -7.1, "upper_mark_eV": -0.7}}, "states_at_the_fermi_level_per_eV_per_atom": 0.35, "mean_states_per_eV_per_atom_in_ranges_from_the_fermi_level": {"−1.5 to 0 eV": 0.55, "−0.3 to 0 eV": 0.35, "0 to 0.3 eV": 0.42, "0 to 1.5 eV": 0.49}, "shares_at_the_fermi_level_percent": {"Bi 6p": 83, "Pt 5d": 8, "Bi 6s": 5, "the rest": 4}, "states_at_the_fermi_level_per_eV_per_atom_of_its_element": {"Pt 5d": 0.16, "Bi 6s": 0.021, "Bi 6p": 0.35}}, "structure": {"cell": {"a": 13.013, "b": 4.003, "c": 6.797, "beta": 93.8}, "sites": [["Pt", "2a", 0, 0, 0], ["Bi", "2a", 0.048, 0, 0.4033], ["Bi", "2a", 0.3648, 0, 0.1482], ["Bi", "2a", 0.4215, 0, 0.7183], ["Bi", "2a", 0.6505, 0, -0.0361], ["Bi", "2a", 0.7247, 0, 0.5297]], "relaxed_in": "r²SCAN+rVV10", "starting_structure": "a calculated one from the Alexandria database"}, "ground_state": {"method": "r²SCAN+rVV10", "program": "our DFT code", "energy_above_hull_meV_per_atom": 108, "magnetic_order": "none"}, "notes_on_the_results": {"notes": ["Within 1.5 eV of the Fermi level the density of states, per eV and atom and averaged over about 0.1 eV, is highest (0.70) at −1.40 eV. Within 1.5 eV of the Fermi level it is lowest (0.34) at −0.05 eV.", "The remaining notes are on the crystal's structure and ground state.", "The crystal's relaxation moved far from the starting structure."]}, "run_times": {"this_property": ["Our DFT code, r²SCAN+rVV10 single point with density of states (6 atoms, 486 k-points, 2,890-point k-mesh for the density of states): 87 s on 16 vCPUs (Intel Xeon)."]}}